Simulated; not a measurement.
{"formula": "AgCu2GeS4", "space_group": "I-42m", "property": "orbital make-up of the electronic states", "method": {"name": "r²SCAN, with Löwdin's projections of the states", "program": "our DFT code", "known_error": "In our tests on 61 crystals, our DFT code and VASP agreed within 0.05 eV on a centre and 1 point on a share nine times in ten, but another choice of orbitals often changes a share by 10 to 60% of itself, and typically moves a centre by 0.1 eV, or by 0.3 for an early metal's d and 0.7 for a metal's p."}, "notes": ["Our DFT code projects the states on free atoms' orbitals, made orthogonal by Löwdin's method, and our own script averages over energy, so counts and shares are approximate.", "A shell's centre is the mean energy of the middle 80% of its filled states, over all its element's atoms, and its marks are the means around their 10% and 90% points. Its count includes its share of the bonds, so a formally empty shell has one too.", "Energies are from the Fermi level, and states are counted down to −12 eV, or −17 for Ge 4s, Ge 4p and S 3p. A shell may have gaps between its marks, so its centre is a mean and needn't be a level. Weight in a distant band can pull a mark far out, and the centre too.", "Densities of states are of both spins, and are converged to about 5%, except beside narrow peaks and in dips. Those at the Fermi level are averaged over about 0.1 eV, so beside a steep edge they take in its tail.", "The rest of the states lies in shells that aren't named, such as most elements' outer s, or in no orbital, as between the atoms. Most metals' empty p shells aren't projected on, so their neighbours' counts and shares take in part of that weight."], "caution": "The crystal's structure or ground state is in some doubt; see the notes after the results.", "structure": {"cell": {"a": 5.481, "c": 10.279}, "sites": [["Ag", "2a", 0, 0, 0], ["Cu", "4d", 0, 0.5, 0.25], ["Ge", "2b", 0, 0, 0.5], ["S", "8i", 0.2296, 0.2296, 0.3669]], "relaxed_in": "r²SCAN", "starting_structure": "a calculated one from the Alexandria database"}, "values": {"filled_shells": {"Ag 4d": {"electrons_per_atom": 9.8, "centre_eV": -3.54, "lower_mark_eV": -4.9, "upper_mark_eV": -1.7}, "Cu 3d": {"electrons_per_atom": 9.6, "centre_eV": -2.05, "lower_mark_eV": -4.0, "upper_mark_eV": -0.7}, "Ge 4s": {"electrons_per_atom": 1.2, "centre_eV": -10.5, "lower_mark_eV": -14.9, "upper_mark_eV": -5.7}, "Ge 4p": {"electrons_per_atom": 2.2, "centre_eV": null, "lower_mark_eV": null, "upper_mark_eV": -2.0}, "S 3p": {"electrons_per_atom": 4.7, "centre_eV": -3.67, "lower_mark_eV": -6.1, "upper_mark_eV": -0.6}}, "states_at_the_fermi_level_per_eV_per_atom": 0.77, "mean_states_per_eV_per_atom_in_ranges_from_the_fermi_level": {"−1.5 to 0 eV": 0.94, "−0.3 to 0 eV": 0.81, "0 to 0.3 eV": 0.39, "0 to 1.5 eV": 0.085}, "shares_at_the_fermi_level_percent": {"S 3p": 54, "Cu 3d": 34, "Ag 4d": 8, "Ge 4p": 1, "the rest": 3}, "states_at_the_fermi_level_per_eV_per_atom_of_its_element": {"Ag 4d": 0.47, "Cu 3d": 1.05, "Ge 4s": 0.009, "Ge 4p": 0.048, "S 3p": 0.83}}, "ground_state": {"method": "r²SCAN", "program": "our DFT code", "energy_above_hull_meV_per_atom": 11, "magnetic_order": "none", "kind_of_order_is_decided_in_this_method": false}, "notes_on_the_results": {"notes": ["Part of Ge 4p lies far down, among the s bands, which pull its lower mark down to −13.6 eV, and can pull its centre too, which comes out at −6.84 eV, so neither is given as a value.", "Within 1.5 eV of the Fermi level the density of states, per eV and atom and averaged over about 0.1 eV, is highest (1.48) at −1.40 eV. It stays above half of that from −2.68 to −0.68 eV, which reaches beyond those 1.5 eV. Within 1.5 eV of the Fermi level it is lowest (0.000) at +1.10 eV.", "The remaining notes are on the crystal's structure and ground state.", "The magnetic order is undecided, since the lowest states are too close to rank with confidence."]}, "run_times": {"this_property": ["Our DFT code, r²SCAN single point with density of states (8 atoms, 8×8×8 k-mesh, 14×14×14 k-mesh for the density of states): 23 s on 16 vCPUs (AMD EPYC)."]}}